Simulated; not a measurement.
{"title": "The residual resistivity of amorphous Ru48Ta12C40", "composition, at.%": {"Ru": 47.9, "Ta": 12.1, "C": 40.0}, "series": ["The residual resistivity of amorphous Ru–Ta–C with Ru:Ta about 4:1", "The residual resistivity of amorphous Ru–Ta–C with about 40 at.% C"], "method": "The Kubo–Greenwood formula, summed by our own script on the levels and velocities of plane-wave PAW DFT in VASP 6.6.1, in r²SCAN, PBEsol and LDA, all on structures that PBEsol relaxed at 520 eV on 2×2×2 k-points. Each method has one self-consistent run on each cell, on 8 other inequivalent k-points, at 400 eV, with a Gaussian smearing of 0.1 eV and the PBE PAW datasets C, Ru and Ta. The runs have no spin, and no moments were tried. A periodic cell conducts perfectly by itself, so each one's conductivity, as a mean over directions, was summed with an added scattering rate η of 0.1 to 0.5 eV (a Lorentzian's half width), and fitted to 1/(ρ + aη) + cη. The result is the cells' mean ρ, and the extrapolation is our own. The atoms are at rest, so it leaves out phonons, as well as grain boundaries, surfaces, spin–orbit coupling and localisation beyond the cell.", "structures found by": "Three glasses of 140 atoms in a cube were quenched on the learned potential PET-MAD-XS, which has no spin, with every mass set to 40 u. Each random packing was held at 4200 K for 4 ps, cooled to 1260 K at a fixed volume, in 20 ps, and then further at zero pressure. The learned potential PET-MAD relaxed its atoms, and PBEsol then relaxed those and its volume. That is a far faster quench than any real one, and a deposited film may be less dense, differently ordered, partly crystalline or of several phases.", "our tests": "We haven't tested the size of the glass's cell, or the speed of its quench.", "lab check": "This method missed its lab check on glasses. r²SCAN (or PBEsol, for one with moments) was off by a factor of 1.5 on average, where our limit for passing is 1.35, against the measured resistivities of 14 amorphous alloys of transition metals with Si, Al or N. It was too low for 12 of them, and sevenfold too low for the richest in Si. It also put two of Ti with Si in the wrong order, among three pairs that differ only in composition. All were of two elements, only one had N, and none had Cu, Ru, Rh, Ir, B, C, O or two transition metals.", "results": {"r²SCAN": {"the residual resistivity, in µΩ·cm": 193, "the same from each cell alone, µΩ·cm": [209, 183, 187], "the same from η of 0.2 to 0.6 eV, µΩ·cm": 190, "states at the Fermi level, per eV and atom": 0.53}, "PBEsol": {"the residual resistivity, in µΩ·cm": 186, "the same from each cell alone, µΩ·cm": [200, 176, 180], "the same from η of 0.2 to 0.6 eV, µΩ·cm": 183, "states at the Fermi level, per eV and atom": 0.56}, "LDA": {"the residual resistivity, in µΩ·cm": 184, "the same from each cell alone, µΩ·cm": [198, 175, 179], "the same from η of 0.2 to 0.6 eV, µΩ·cm": 181, "states at the Fermi level, per eV and atom": 0.56}}, "the methods' range, as % of their mean": 5, "each element's rough share of the states at the Fermi level within the atoms' spheres, in r²SCAN, %": {"Ru": 83, "Ta": 11, "C": 6}, "the relaxed cells, in PBEsol": {"density, g/cm³": 10.9, "shortest and typical distance from an atom of the first element to the nearest of the second, Å": {"Ta–Ta": [2.9, 3.09], "Ta–C": [2.07, 2.15], "Ta–Ru": [2.5, 2.63], "C–C": [1.37, 2.79], "C–Ru": [1.92, 2.0], "Ru–Ru": [2.39, 2.64]}}, "the first cell": {"vectors, Å": [[11.678, 0.0, 0.0], [0.0, 11.678, 0.0], [0.0, 0.0, 11.678]], "atoms, Å": [["C", 2.37, 1.3, 11.36], ["C", 10.7, 11.31, 3.07], ["C", 7.36, 7.77, 11.62], ["C", 5.61, 9.93, 10.76], ["C", 4.48, 1.85, 4.72], ["C", 3.17, 2.9, 2.1], ["C", 0.73, 10.03, 0.28], ["C", 1.15, 2.37, 4.09], ["C", 8.2, 2.69, 8.47], ["C", 10.61, 9.97, 8.06], ["C", 10.52, 8.62, 4.85], ["C", 11.15, 5.97, 8.31], ["C", 2.19, 11.5, 2.77], ["C", 0.37, 7.1, 10.44], ["C", 5.12, 11.51, 1.51], ["C", 1.18, 7.96, 6.78], ["C", 3.82, 6.14, 10.58], ["C", 6.47, 4.64, 9.81], ["C", 2.37, 4.52, 5.76], ["C", 6.23, 7.58, 8.3], ["C", 6.72, 4.55, 5.56], ["C", 11.35, 1.4, 0.67], ["C", 4.17, 7.04, 5.89], ["C", 5.16, 2.57, 0.11], ["C", 7.33, 0.83, 5.43], ["C", 0.89, 0.23, 8.85], ["C", 5.69, 7.76, 2.75], ["C", 6.28, 11.1, 2.17], ["C", 10.64, 4.86, 6.04], ["C", 9.07, 7.71, 9.58], ["C", 5.76, 1.0, 9.14], ["C", 2.91, 9.32, 9.25], ["C", 9.0, 4.83, 11.41], ["C", 10.09, 0.93, 6.48], ["C", 5.49, 4.21, 6.2], ["C", 4.37, 10.11, 6.8], ["C", 7.5, 10.3, 8.45], ["C", 0.89, 10.81, 5.77], ["C", 6.81, 8.8, 5.34], ["C", 0.6, 4.36, 0.14], ["C", 8.91, 6.96, 6.86], ["C", 3.73, 9.11, 1.57], ["C", 4.12, 11.57, 6.85], ["C", 9.91, 8.7, 1.81], ["C", 9.0, 6.48, 3.39], ["C", 10.41, 4.03, 2.47], ["C", 3.06, 5.63, 9.39], ["C", 7.09, 2.51, 2.73], ["C", 9.16, 10.67, 11.28], ["C", 9.09, 11.52, 10.14], ["C", 10.98, 3.09, 9.69], ["C", 3.37, 2.73, 7.98], ["C", 4.96, 4.93, 3.31], ["C", 2.82, 8.84, 4.11], ["C", 0.29, 3.34, 8.62], ["C", 8.11, 2.08, 11.45], ["Ru", 10.17, 6.09, 10.21], ["Ru", 11.46, 1.52, 7.82], ["Ru", 8.45, 7.68, 5.02], ["Ru", 2.91, 1.54, 3.57], ["Ru", 1.33, 0.22, 1.0], ["Ru", 8.93, 8.8, 7.73], ["Ru", 2.28, 6.56, 5.84], ["Ru", 10.68, 10.45, 1.24], ["Ru", 9.66, 0.62, 4.47], ["Ru", 4.33, 8.3, 10.24], ["Ru", 9.14, 11.45, 8.08], ["Ru", 4.02, 3.76, 4.74], ["Ru", 4.33, 6.73, 3.84], ["Ru", 4.66, 9.04, 5.07], ["Ru", 1.72, 5.82, 11.09], ["Ru", 2.21, 3.28, 0.33], ["Ru", 5.24, 6.08, 9.1], ["Ru", 8.57, 5.14, 6.1], ["Ru", 3.95, 10.48, 3.02], ["Ru", 0.48, 5.31, 1.87], ["Ru", 10.95, 6.98, 6.46], ["Ru", 0.05, 2.55, 2.33], ["Ru", 6.83, 4.02, 7.91], ["Ru", 7.86, 10.58, 5.63], ["Ru", 5.68, 8.56, 0.86], ["Ru", 7.34, 5.8, 11.22], ["Ru", 2.3, 11.21, 10.14], ["Ru", 5.32, 0.18, 5.14], ["Ru", 6.58, 2.59, 10.2], ["Ru", 9.35, 9.81, 3.49], ["Ru", 10.29, 5.14, 4.12], ["Ru", 10.52, 3.52, 11.62], ["Ru", 0.49, 1.65, 10.47], ["Ru", 3.74, 8.32, 7.56], ["Ru", 6.25, 9.3, 7.28], ["Ru", 4.05, 10.45, 0.23], ["Ru", 4.96, 4.55, 11.35], ["Ru", 0.68, 4.67, 7.11], ["Ru", 5.37, 3.33, 2.12], ["Ru", 7.41, 0.59, 3.36], ["Ru", 8.45, 2.15, 6.57], ["Ru", 8.97, 2.92, 3.42], ["Ru", 1.82, 7.05, 3.17], ["Ru", 9.31, 1.84, 9.88], ["Ru", 7.89, 6.43, 8.54], ["Ru", 6.57, 9.47, 3.38], ["Ru", 6.99, 11.38, 10.14], ["Ru", 0.94, 8.82, 5.04], ["Ru", 9.61, 5.62, 1.44], ["Ru", 3.91, 1.32, 1.08], ["Ru", 9.21, 8.62, 11.47], ["Ru", 1.17, 4.46, 4.25], ["Ru", 2.55, 0.8, 7.79], ["Ru", 5.77, 5.99, 1.7], ["Ru", 2.21, 3.74, 9.27], ["Ru", 10.79, 7.55, 3.24], ["Ru", 1.73, 8.72, 10.82], ["Ru", 6.66, 1.27, 0.92], ["Ru", 7.03, 8.65, 9.83], ["Ru", 0.64, 0.3, 4.08], ["Ru", 7.95, 10.55, 1.18], ["Ru", 2.77, 10.82, 5.45], ["Ru", 3.15, 4.87, 2.33], ["Ru", 1.89, 2.48, 5.97], ["Ru", 6.49, 2.62, 4.82], ["Ru", 7.85, 3.61, 1.01], ["Ru", 10.98, 8.44, 9.33], ["Ta", 9.85, 4.22, 8.18], ["Ta", 7.91, 7.76, 2.05], ["Ta", 11.15, 10.81, 10.17], ["Ta", 10.53, 10.41, 5.99], ["Ta", 3.36, 7.11, 0.97], ["Ta", 1.21, 9.95, 7.77], ["Ta", 7.37, 5.11, 3.57], ["Ta", 3.77, 4.82, 7.37], ["Ta", 4.64, 10.86, 8.9], ["Ta", 11.62, 7.62, 0.76], ["Ta", 9.38, 1.25, 1.43], ["Ta", 1.67, 9.44, 2.23], ["Ta", 5.13, 1.89, 7.28], ["Ta", 10.99, 2.75, 5.38], ["Ta", 1.42, 6.83, 8.56], ["Ta", 3.89, 1.89, 10.0], ["Ta", 6.19, 6.61, 6.29]]}, "notes_on_the_results": {"doubts": ["Up to 21 of a cell's light atoms ended within 1.6 Å of another, and so are bonded to each other."]}, "run_times": ["melting and quenching, on the learned potential PET-MAD-XS, 3 runs (140 atoms): 842 to 874 s each on 4 vCPUs (Intel Xeon).", "relaxations with the learned potential PET-MAD, and not DFT, 3 runs (140 atoms): 24 to 34 s each on 4 vCPUs (Intel Xeon).", "PBEsol relaxation, in VASP, 9 runs (140 atoms): 421 to 5,266 s each on 32 vCPUs (AMD EPYC).", "r²SCAN single point with optical matrix elements, in VASP, 3 runs (140 atoms): 892 to 989 s each on 32 vCPUs (AMD EPYC).", "PBEsol single point with optical matrix elements, in VASP, 3 runs (140 atoms): 481 to 850 s each on 32 vCPUs (AMD EPYC).", "LDA single point with optical matrix elements, in VASP, 3 runs (140 atoms): 493 to 867 s each on 32 vCPUs (AMD EPYC)."]}